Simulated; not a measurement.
{"formula": "AgInGeTe4", "space_group": "I-4", "property": "point defect", "of": {"defect": "F on Te's site"}, "method": {"name": "HSE06 supercell at one k-point, with the atoms held where r²SCAN+rVV10 left them after a search in PBEsol, and corrected for its size", "program": "VASP 6.6.1, with our DFT code for the band gap and the permittivities, and pydefect 0.10.1 for the correction"}, "notes": ["Charges from +1 to −1 were calculated, in a supercell of 56 atoms whose images lie 12.3 Å apart. There, at one mean-value k-point, away from Γ, VASP relaxed eleven defect structures with PBEsol, and then, with r²SCAN+rVV10, the best at each charge that the defect held. A relaxation stops, often at its first step in the second functional, once it is predicted to gain under 4 meV more in the first or 8 meV in the second, and that gain is counted. One that runs out of steps may have up to 50 meV left. The size correction (after Kumagai and Oba) uses a static permittivity of 13.3 to 14.3 by axis.", "Only the nearest neighbours are listed, so longer bonds may be left out.", "The remaining notes are on the crystal's structure and ground state.", "r²SCAN+rVV10 puts Cu's and Ag's filled d levels too high, so such a compound's gap is typically 0.6 to 1.1 eV too narrow, and can close.", "With spin–orbit coupling a gap in r²SCAN+rVV10 is usually too narrow, so it needn't be nearer the real one than the gap without."], "structure": {"cell": {"a": 6.145, "c": 11.901}, "sites": [["Ag", "2a", 0, 0, 0], ["In", "2c", 0, 0.5, 0.25], ["Ge", "2b", 0, 0, 0.5], ["Te", "8g", 0.2054, 0.2677, 0.6329]], "relaxed_in": "r²SCAN+rVV10", "starting_structure": "a guess, made by putting other elements into another crystal's structure, and relaxing or resizing it with learned potentials"}, "values": {"host_band_gap_eV": 1.35, "stable_charges": [1, -1], "transition_levels": [{"charges": "+1/-1", "above_valence_band_eV": 0.66, "below_conduction_band_eV": 0.69}]}, "ground_state": {"method": "r²SCAN+rVV10", "program": "our DFT code", "energy_above_hull_meV_per_atom": 0, "magnetic_order": "none"}, "notes_on_the_results": {"notes": ["VASP then ran HSE06 on three of the defect's structures and on the perfect cell, with the atoms held. Those are the states that were stable in r²SCAN or might become so, and the hybrid hasn't tested any other charge. The valence-band top is the perfect cell's highest level, moved by r²SCAN's step from its k-point to the true top, and the gap of 1.3 eV is HSE06's by our DFT code. These values leave out spin–orbit coupling, which narrows the ground state's gap by 0.24 eV.", "As the Fermi level rises through the gap, the defect's charge goes from +1 to −1. (+1/−1) lies 0.66 eV above the valence-band top and 0.69 eV below the conduction-band bottom. It takes more than one electron at once (negative U), and there the charge 0 lies 0.16 eV higher.", "Counting from the valence-band top, the study from r²SCAN+rVV10's energies, in the same gap, has (+1/−1) at 0.55 eV.", "At a charge of +1, it has 1 Ge at 1.92 Å and 1 In at 2.38 Å, where Te had 1 Ge at 2.61 Å, 1 Ag at 2.80 Å and 1 In at 2.82 Å (of which 1 Ag is now 3.99 Å away), and lies 1.3 Å off the site. At a charge of −1, it has 1 In at 2.06 Å, 1 Ag at 2.57 Å and 1 Ge at 2.81 Å, where Te had 1 Ge at 2.61 Å, 1 Ag at 2.80 Å and 1 In at 2.82 Å, and lies 1.4 Å off the site."], "on_the_method": {"known_error": "Twenty donors' levels were 0.13 eV from measured ones on average, but the eight deeper than 0.1 eV were 0.3 off and the worst 1.2."}}, "run_times": {"this_property": ["Our DFT code, r²SCAN single point, 2 runs (7 atoms): 10 s (4×4×4 k-mesh) and 28 s (200 k-points) on 4 vCPUs (AMD EPYC).", "Our DFT code, r²SCAN single point with band energies, 2 runs (7 atoms, 5×5×5 k-mesh): 14 s (bands at 6 k-points) and 27 s (bands at 87 k-points) on 4 vCPUs (AMD EPYC).", "Our DFT code, HSE06 single point with band energies (7 atoms, 75 k-points, bands at 2 k-points): 72 s on 16 vCPUs (AMD EPYC).", "Our DFT code, HSE06 single point (7 atoms, 75 k-points): 80 s on 16 vCPUs (AMD EPYC).", "Our DFT code, r²SCAN single point with band energies (7 atoms, 75 k-points, bands at 4 k-points): 8 s on 4 vCPUs (AMD EPYC).", "Our DFT code, r²SCAN DFPT Γ-point phonons, permittivity and Born charges with their ground state (7 atoms, 5×5×5 k-mesh, 7×7×7 k-mesh for the density and further k-points of its own for the field's response): 2.8 min on 16 vCPUs (AMD EPYC).", "pydefect, finite-size charge corrections, 12 runs: 2 to 3 s each on 4 vCPUs, summing to 25 s.", "Its runs, timed or not, include those on the perfect crystal, and the semilocal search for the defect's structures."]}}